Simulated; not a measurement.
{"formula": "FeVSe2", "space_group": "P2_1/c", "property": "electric field gradients and quadrupole couplings", "method": {"name": "r²SCAN+rVV10", "program": "dft", "known_error": "In our tests on 74 crystals, none a known magnet or with a U, 83 quadrupole couplings lay typically 10% from the measured ones, but small ones can be far off, and in four salts with nearly degenerate d orbitals Fe's Mössbauer splittings were mostly 1.6 to 3 times too large."}, "notes": ["The gradients are for atoms at rest. Vzz is the tensor's principal value of largest size. A coupling is the size of eQVzz/h, for the isotope's tabulated quadrupole moment Q (Stone, IAEA, INDC(NDS)-0833, 2021). A site's number counts its element's sites in the structure's order.", "The gradients are those of the magnetic state, whose order, uneven filling of the orbitals or slight distortion can give a site a gradient or an asymmetry that the structure's symmetry forbids. Where it makes a site's atoms differ, the largest is given. An NQR line leaves out the hyperfine field of that order, which would split it.", "The remaining notes are on the crystal's structure and ground state.", "r²SCAN's large moments can open a gap in a chalcogenide or pnictide of Fe, Co or Ni that is really a metal, as FeSe is, though a real gap may also be over twice as wide.", "r²SCAN+rVV10 can choose the wrong magnetic order, or give one to a crystal that really has none.", "r²SCAN puts the magnetic metals Cr, Fe and Co too low in energy beside many of their compounds, so this crystal's energy above the hull may be too high."], "caution": "Some of these results are doubtful; see the notes after them.", "values": {"sites": {"Fe": {"Vzz_1e21_V_per_m2": 5.37, "asymmetry": 0.43}, "V": {"Vzz_1e21_V_per_m2": -4.03, "asymmetry": 0.9, "Vzz_axis": "at 89° to its shortest bond (to Se)", "isotope": "51V", "quadrupole_coupling_size_MHz": 5.07, "highest_NQR_line_MHz": 0.992}, "Se1": {"Vzz_1e21_V_per_m2": -5.43, "asymmetry": 0.9}, "Se2": {"Vzz_1e21_V_per_m2": -5.38, "asymmetry": 0.45}}}, "structure": {"cell": {"a": 7.512, "b": 6.078, "c": 7.897, "beta": 118.32}, "sites": [["Fe", "4e", 0.132, 0.1272, 0.0662], ["V", "4e", 0.026, 0.5421, 0.819], ["Se", "4e", 0.2106, 0.733, 0.1443], ["Se", "4e", 0.3051, 0.2457, 0.3954]], "relaxed_in": "r²SCAN+rVV10", "starting_structure": "a guess, made by putting other elements into a known structure and scaling its cell"}, "ground_state": {"method": "r²SCAN+rVV10", "program": "dft", "energy_above_hull_meV_per_atom": 81, "magnetic_order": "antiferromagnetic", "kind_of_order_is_decided_in_this_method": false}, "notes_on_the_results": {"notes": ["By Löwdin's projections, V's d orbitals hold 3.87 electrons, and dxy + dx²−y² − (dxz + dyz)/2 − dz² is −0.15, with z along the axis of Vzz. These counts move charge from anions to cations, so they compare only between sites with like neighbours, and to about 0.03 electron. A positive imbalance makes Vzz more positive, but uneven p orbitals, which aren't counted, often outweigh it.", "Where the asymmetry is near 1, Vzz's sign and axis say little.", "The remaining notes are on the crystal's structure and ground state.", "The magnetic order is undecided, since the lowest states are too close to rank with confidence."]}, "run_times": {"this_property": ["r²SCAN+rVV10 single point with electric field gradients (32 atoms, 60 k-points, spin-polarised): 48 s on 16 vCPUs (AMD EPYC).", "r²SCAN+rVV10 single point (32 atoms, 60 k-points, spin-polarised): 2.1 min on 16 vCPUs (Intel Xeon).", "Together these used 46 vCPU-minutes."]}}